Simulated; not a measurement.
{"formula": "SnS", "space_group": "P4/nmm", "property": "refractive index and optical absorption", "method": {"name": "r²SCAN+rVV10 by independent particles, moved to HSE06's gap, without excitons, local fields, phonons or spin–orbit coupling", "program": "dft", "known_error": "In our tests on 54 crystals with direct gaps over 1.2 eV, it missed the refractive index measured below the gap by 3% on average, while Abbe numbers were about a quarter too high, and absorption near the edge was often only half the measured."}, "notes": ["Local fields would lower the index and the absorption most for light polarised perpendicular to its layers. In our tests on four layered semiconductors, that index less the one within the layers was 0.2 to 0.6 too high, so a large birefringence may be half the real one, and a small one many times too small or of the wrong sign.", "The onsets share the error of HSE06's gap. In our tests on 150 semiconductors to which it gave 1 to 4 eV, HSE06 missed the measured gap by 0.3 eV on average, and was up to about 1 eV too narrow in ionic ones.", "Coordinates of k are in the reciprocal axes of the conventional cell."], "caution": "The crystal's structure or ground state is in some doubt; see the notes after the results.", "structure": {"origin_choice": 2, "cell": {"a": 4.032, "c": 6.29}, "sites": [["Sn", "2c", 0.25, 0.25, 0.24], ["S", "2c", 0.25, 0.25, 0.8325]], "relaxed_in": "r²SCAN+rVV10", "starting_structure": "a calculated one from the Alexandria database"}, "values": {"refractive_index_at_long_wavelengths": 3.59, "electronic_permittivity": 12.9, "refractive_index_at_589_nm": 4.59, "refractive_index_at_589_nm_by_polarisation": {"across c": 5.01, "along c": 3.6}, "birefringence_at_long_wavelengths": 0.502, "birefringence_at_589_nm": 1.417, "abbe_number": null, "onset_of_direct_absorption_at_1_per_μm_eV": 1.12, "onset_above_band_gap_eV": 0.07, "onset_of_direct_absorption_at_10_per_μm_eV": 1.88, "direct_absorption_at_589_nm_per_μm": 17, "efficiency_of_an_ideal_solar_cell_0.5_μm_thick_by_direct_absorption_percent": 28.9}, "measured": ["Measured on SnS (Pnma): electronic permittivity 14 (single crystal, along c, 300 K, oscillator fit to polarised far-infrared reflectivity).", "Measured on SnS (Pnma): electronic permittivity 19 (single crystal, along b, 300 K, oscillator fit to polarised far-infrared reflectivity).", "Measured on SnS (orthorhombic): refractive index 3.6 (single crystal, infrared, extrapolated to zero wavelength, excluding lattice and free-carrier parts, infrared reflection)."], "ground_state": {"method": "r²SCAN+rVV10", "program": "dft", "energy_above_hull_meV_per_atom": 62, "magnetic_order": "none"}, "notes_on_the_results": {"notes": ["Every transition is moved up by 0.25 eV, which makes the least direct gap 1.11 eV, as in HSE06. The band gap in HSE06 is 1.05 eV, and without phonons nothing is absorbed between the two.", "The transition across r²SCAN+rVV10's least direct gap, at a point near k = (0, 0, 0.43), is weak: its Kane energy 2|p|²/m is 0.70 eV, as a mean over polarisations (0.00 across c and 2.1 along c). No transition at that point up to 3.0 eV higher has a mean Kane energy of 1 eV.", "Some polarisation reaches 1 per μm at 1.11 eV, and at 1.69 eV all of them do, a spread of 0.58 eV. By axis, it is first reached at 1.69 eV across c and 1.11 eV along c.", "Up to 8 eV, the mean ε₂, smoothed by 0.1 eV, has a peak of 20 at 3.3 eV.", "Light of 589 nm lies above the direct gap, so the index there is the real part of a complex one, which we haven't tested and which can change fast with the wavelength. The mean index doesn't rise from 656 nm to 486, where it is 4.49 and 4.24, so it has no Abbe number.", "Sunlight (AM1.5G) offers 45.7 mA/cm² above the band gap of 1.05 eV, of which a film 500 nm thick on a mirror, with no reflection at its front, absorbs 41.6 by direct transitions. With only the radiative loss of a perfect absorber with that gap, a film's efficiency would be 28.9%.", "The remaining notes are on the crystal's structure and ground state.", "The crystal lies 62 meV per atom above another structure of this formula, a measured one (COD 8104281) in space group Pnma.", "At its size, the gap in r²SCAN+rVV10 is typically 20 to 40% too narrow, by our tests, and can be under half the real one."]}, "run_times": {"this_property": ["HSE06 single point with band energies (4 atoms, 245 k-points, bands at 9 k-points): 14 s on 16 vCPUs (AMD EPYC).", "r²SCAN+rVV10 single point with independent-particle optics (4 atoms, 288 k-points, 144-point k-mesh for the optics, 40 bands, k·p interpolation between the k-points): 14 s on 4 vCPUs (AMD EPYC).", "r²SCAN+rVV10 single point with independent-particle optics (4 atoms, 288 k-points, 1 k-point for the optics, 7 empty bands): 7 s on 4 vCPUs (AMD EPYC).", "Together these used 5.1 vCPU-minutes."]}}